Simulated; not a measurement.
{"formula": "C12H16Cu3N16O2", "space_group": "C2/m", "property": "refractive index and optical absorption", "method": {"name": "r²SCAN+rVV10 by independent particles, moved to HSE06's gap, without excitons, local fields, phonons or spin–orbit coupling", "program": "dft", "known_error": "We have no test on magnets, and in our tests on 54 other crystals with direct gaps over 1.2 eV, it missed the refractive index measured below the gap by 3% on average."}, "notes": ["The onsets share the error of HSE06's gap. In our tests on nine magnetic oxides of copper, HSE06's gap was always wider than the measured one, by 1.4 eV on average.", "The remaining notes are on the crystal's structure and ground state.", "Without a U, the gap in r²SCAN+rVV10 of a compound with moments on an open d shell can be several times too narrow.", "r²SCAN+rVV10 can choose the wrong magnetic order, or give one to a crystal that really has none."], "caution": "Some of these results are doubtful; see the notes after them.", "structure": {"cell": {"a": 7.525, "b": 17.185, "c": 7.655, "beta": 110.91}, "sites": [["Cu", "2a", 0, 0, 0], ["Cu", "4h", 0, 0.2693, 0.5], ["C", "8j", 0.0242, 0.1389, 0.7694], ["C", "8j", 0.1899, 0.4324, 0.2334], ["C", "8j", 0.2349, 0.1385, 0.8351], ["O", "4i", 0.266, 0, 0.8504], ["N", "8j", 0.0846, 0.0853, 0.19], ["N", "8j", 0.0865, 0.1923, 0.3441], ["N", "8j", 0.2328, 0.3295, 0.6306], ["N", "8j", 0.2344, 0.3939, 0.7221], ["H", "8j", 0.0363, 0.4283, 0.2], ["H", "8j", 0.2054, 0.3598, 0.012], ["H", "8j", 0.2184, 0.3094, 0.2181], ["H", "8j", 0.2566, 0.4373, 0.3863]], "relaxed_in": "r²SCAN+rVV10", "starting_structure": "a measured one from the Crystallography Open Database"}, "values": {"refractive_index_at_long_wavelengths": 1.79, "electronic_permittivity": 3.22, "refractive_index_at_589_nm": 1.9, "refractive_index_at_589_nm_by_polarisation": {"at 21° from c": 1.78, "at 41° from a": 1.94, "along b": 1.99}, "birefringence_at_long_wavelengths": 0.148, "birefringence_at_589_nm": 0.211, "abbe_number": null, "onset_of_direct_absorption_at_1_per_μm_eV": 2.54, "onset_above_band_gap_eV": 0.01, "onset_of_direct_absorption_at_10_per_μm_eV": 2.55, "direct_absorption_at_589_nm_per_μm": 0, "efficiency_of_an_ideal_solar_cell_0.5_μm_thick_by_direct_absorption_percent": 7.5}, "ground_state": {"method": "r²SCAN+rVV10", "program": "dft", "energy_above_hull_meV_per_atom": 281, "magnetic_order": "antiferromagnetic"}, "notes_on_the_results": {"notes": ["Every transition is moved up by 1.88 eV, which makes the least direct gap 2.54 eV, as in HSE06. That is also its band gap, to within 0.02 eV.", "The transition across r²SCAN+rVV10's least direct gap is weak: its Kane energy 2|p|²/m is 0.02 eV, as a mean over polarisations. That is summed over the 2 transitions within about 0.03 eV of the lowest. No transition at that point up to 3.0 eV higher has a mean Kane energy of 1 eV. But absorption is strong just above that gap, so the transition across the least direct gap doesn't describe the edge.", "Up to 10 eV, the mean ε₂, smoothed by 0.1 eV, has 7 peaks, of which the lowest in energy and the most prominent are 2.1 at 2.8 eV, 1.3 at 4.9 eV, 2.2 at 5.7 eV and 3.9 at 8.6 eV.", "The mean index rises by 0.5688 from 656 to 486 nm, for an Abbe number of 1.6, which doesn't count, since the crystal absorbs at or near those wavelengths.", "Sunlight (AM1.5G) offers 5.8 mA/cm² above the band gap of 2.53 eV, of which a film 500 nm thick on a mirror, with no reflection at its front, absorbs 3.6. With only the radiative loss of a perfect absorber with that gap, a film's efficiency would be 7.5%. That is as uncertain as the absorption near the edge.", "The shift exceeds the gap that it corrects, so the strength of the absorption near the edge is uncertain. Where that absorption is strong, the index is uncertain too, even at long wavelengths. In a magnet one shift for all transitions is crude, and those within an ion's own shell, which colour many such crystals, are missing. Local fields, which are strong in a molecule or a molecular ion, would lower the index most along its bonds, and can halve the birefringence, though they hardly changed a carbonate's.", "The remaining notes are on the crystal's structure and ground state.", "The spins lie 7.5 Å or more apart and hardly couple, so they would be paramagnetic at all but the lowest temperatures."]}, "run_times": {"this_property": ["HSE06 single point with band energies (98 atoms, 5 k-points, bands at 7 k-points, spin-polarised): 1.7 min on 32 vCPUs (AMD EPYC).", "r²SCAN+rVV10 single point with independent-particle optics (98 atoms, 60 k-points, 30-point k-mesh for the optics, 442 bands, k·p interpolation between the k-points, spin-polarised): 3.8 min on 16 vCPUs (AMD EPYC).", "r²SCAN+rVV10 single point with independent-particle optics (98 atoms, 60 k-points, 1 k-point for the optics, 116 empty bands, spin-polarised): 4.8 min on 16 vCPUs (AMD EPYC).", "Together these used 3.2 vCPU-hours."]}}